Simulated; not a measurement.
{"reaction": "SiMe3Cl + H2O → SiMe3(OH) + HCl", "what": "Exchange of Cl in chlorotrimethylsilane with H2O, in the gas", "ligands": {"Me": "methyl", "OH": "hydroxo"}, "about": "Each species is calculated as one uncharged molecule in vacuum, in its lowest form found, whatever its form in a real solid, liquid or vapour. Molecules are chosen to fill series, and some have never been made.", "series": ["Exchange of X in SiMe3X with H2O, in the gas", "Exchange of Cl in SiClZ3 with H2O, in the gas", "Exchange of Cl in SiMe3Cl with a co-reactant, in the gas"], "method": {"program": "Our DFT code, in Gaussian basis sets, with all electrons and scalar relativity (X2C).", "structures": "Shapes, conformers and spins were searched with the learned potential OrbMol-v2. The lowest few of each spin were then relaxed in PBE0-D3(BJ), which also gave the harmonic vibrations. That used x2c-TZVPPall on C and H, and the energies' basis on other atoms.", "energies": "Single points on those structures, each with a search for lower electronic states, in x2c-TZVPPall (quadruple zeta from K on) with added diffuse functions, and with no counterpoise correction. Open shells are unrestricted, and so is a singlet where that lowers it. Each species has the spin that is lowest in ωB97M-V, which is the main method. ωB97M(2) is a double hybrid.", "CCSD(T)": "On restricted Hartree–Fock orbitals, in x2c-TZVPPall, plus MP2's change on going to x2c-QZVPPall with added diffuse functions. Hf to Hg instead have cc-pwCVTZ-PP and cc-pwCVQZ-PP, with core potentials. The valence is correlated, with any shells just under it, and the rest is frozen. It isn't extrapolated to a complete basis.", "ωB97M-V in PySCF": "A repeat in a second code, PySCF, on the same structures, in def2-TZVPPD, which has core potentials beyond Kr and otherwise no relativity.", "thermal_terms": "An ideal gas at 1 bar, of rigid rotors with PBE0-D3(BJ)'s unscaled harmonic vibrations. The entropy of modes under about 100 cm⁻¹ is damped by Grimme's formula. Only one conformer counts, so entropies and free energies of floppy molecules are rough. All the methods share these terms, and the spin–orbit shift.", "charges_and_bond_orders": "Intrinsic charges and spin populations come from our DFT code's own form of intrinsic atomic orbitals, and bond orders are Wiberg–Mayer indices in similar orbitals.", "spin_orbit_coupling": "Only degenerate radicals' first-order lowering is counted, from their PBE0 orbitals, or for a free atom from our DFT code's built-in PBE atom."}, "check_against_measurements": "On 30 measured exchange enthalpies (nearly all the mean, per ligand, of replacing all of a centre's halides, methyls or hydrides with HF or water), ωB97M-V is off by a mean of 5 kJ/mol (11%), and passes the marks that were set beforehand. Its changes between like molecules are 19% off, and 58 of the 58 clear ones have the right sign. The other methods' mean errors are PBE0-D3(BJ) 15% on 32, r²SCAN-D4 10% on 32, ωB97M(2) 9.7%, CCSD(T) 7.6%. Cases that the two ωB97M functionals were probably fitted to don't count for those.", "check_of_the_search": "Of 139 random reactions that were searched again, with 2.5 times the effort and other random starts, 0 of 263 species and 2 of 32 saddles came out over 4 kJ/mol lower. The largest fall in a barrier was 41 kJ/mol (13%). The reaction enthalpies moved by a mean of 0.1 kJ/mol (0.04%). That leaves out 1 whose repeat hadn't ended.", "products_less_reactants": {"enthalpy_at_298_K_kJ_per_mol": {"ωB97M-V": 11.2, "PBE0-D3(BJ)": 16.9, "r²SCAN-D4": 10.8, "ωB97M(2)": 10.5, "CCSD(T)": 8.5, "ωB97M-V in PySCF": 10.6}, "agreement": "The 6 values agree on its sign. They span 8 kJ/mol, or 75% of ωB97M-V's.", "its_parts_kJ_per_mol": {"ωB97M-V electronic energy": 18.5, "spin–orbit shift": 0.0, "PBE0-D3(BJ) zero-point energy": -7.0, "heating to 298 K": -0.3}, "PBE0-D3(BJ)_entropy_at_298_K_J_per_mol_K": 6, "ωB97M-V_Gibbs_energy_at_1_bar_kJ_per_mol": {"298 K": 9, "500 K": 8, "700 K": 6}, "D3(BJ)_dispersion's_part_of_PBE0's_value_kJ_per_mol": 2.7}, "barrier": {"path": "One step, in the reactant's spin, in which one molecule of the co-reactant binds to the centre, and passes a hydrogen to the leaving ligand's donor atom. No other mechanism was searched, and one may be faster. Any complex of the two reactants isn't calculated here. Where a Lewis acid meets a base such as NH3 or H2O, the barrier from their complex can be higher by 100 kJ/mol or more.", "search": "It's the lowest found in 16 tries with the learned potential OrbMol-v2, refined in PBE0-D3(BJ). Only the potential's own saddle, which lies close by, was followed downhill to both sides.", "check_against_measurements": "This kind of step is unchecked, as the check had no such case. A check on 9 measured activation energies (of β-hydride elimination from alkyls of B, Al and Ga, and of the decay of SiH4, Si2H6 and GeH4) missed its marks, as only 5 gave a saddle in PBE0. With ωB97M-V added for such saddles, 9 of the same cases give one, and ωB97M-V is off by a mean of 10 kJ/mol (6.3%), and most on Si2H6, whose saddle lies under its products. Its changes between like molecules are 83% off, and too few are clear for a verdict.", "from_the_separate_reactants_to_the_saddle_without_tunnelling": {"enthalpy_at_298_K_kJ_per_mol": {"ωB97M-V": 100.1, "PBE0-D3(BJ)": 100.5, "r²SCAN-D4": 96.9, "ωB97M(2)": 106.2, "CCSD(T)": 108.2, "ωB97M-V in PySCF": 100.0}, "agreement": "The 6 values agree on its sign. They span 11 kJ/mol, or 11% of ωB97M-V's.", "its_parts_kJ_per_mol": {"ωB97M-V electronic energy": 96.7, "spin–orbit shift": 0.0, "PBE0-D3(BJ) zero-point energy": 9.1, "heating to 298 K": -5.7}, "PBE0-D3(BJ)_entropy_at_298_K_J_per_mol_K": -146, "ωB97M-V_Gibbs_energy_at_1_bar_kJ_per_mol": {"298 K": 144, "500 K": 174, "700 K": 204}, "D3(BJ)_dispersion's_part_of_PBE0's_value_kJ_per_mol": -8.2}, "saddle_in_PBE0-D3(BJ)": {"imaginary_wavenumber_cm⁻¹": 161, "breaking": [{"bond": "O–H", "length_Å": 0.987, "order": 0.69}, {"bond": "Si–Cl", "length_Å": 2.419, "order": 0.47}], "forming": [{"bond": "Cl–H", "length_Å": 1.999, "order": 0.14}, {"bond": "Si–O", "length_Å": 2.016, "order": 0.37}], "moving_hydrogen's_intrinsic_charge_e": 0.4, "centre's_intrinsic_charge_e": 1.27, "atoms_Å": "Si 0.000 0.000 0.000; C 1.838 0.289 0.223; H 2.058 1.356 0.139; H 2.155 -0.041 1.215; H 2.418 -0.273 -0.507; C -0.688 1.516 0.919; H -0.248 2.412 0.474; H -1.774 1.609 0.847; H -0.409 1.531 1.978; C -0.676 0.086 -1.730; H -1.687 -0.324 -1.763; H -0.722 1.127 -2.059; H -0.057 -0.485 -2.421; Cl 0.520 -2.358 -0.149; O -1.419 -0.992 1.033; H -1.059 -1.910 0.992; H -1.545 -0.703 1.941"}}, "rates": {"method": "Transition-state theory for this one path, with no tunnelling or recrossing, for a free precursor molecule in 100 Pa of the co-reactant. It's capped where the step or its reverse would outrun the collisions of hard spheres 5 Å across. Where the two bind by over about 90 kJ/mol, most of the precursor can be held as their complex, and reacts more slowly than this. It's the forward rate alone, in the high-pressure limit, so a small molecule at a reactor's pressure can be far slower, and a surface far faster. The rates aren't checked against measurements, and an error of 10 kJ/mol changes one 8-fold at 300 °C. The methods share their entropies, whose error can be tenfold too, and isn't in the spread.", "200 °C": {"log10_of_the_rate_per_s": {"ωB97M-V": -8.8, "PBE0-D3(BJ)": -8.8, "r²SCAN-D4": -8.4, "ωB97M(2)": -9.4, "CCSD(T)": -9.7}, "spread_across_methods_in_powers_of_ten": 1.2, "in_ωB97M-V": {"set_by": "the saddle", "ΔH_kJ_per_mol": 100, "log10_of_the_prefactor_of_exp(−ΔH/RT)_per_s": 2.3}}, "300 °C": {"log10_of_the_rate_per_s": {"ωB97M-V": -6.8, "PBE0-D3(BJ)": -6.8, "r²SCAN-D4": -6.5, "ωB97M(2)": -7.3, "CCSD(T)": -7.5}, "spread_across_methods_in_powers_of_ten": 1.0, "in_ωB97M-V": {"set_by": "the saddle", "ΔH_kJ_per_mol": 100, "log10_of_the_prefactor_of_exp(−ΔH/RT)_per_s": 2.4}}, "400 °C": {"log10_of_the_rate_per_s": {"ωB97M-V": -5.4, "PBE0-D3(BJ)": -5.4, "r²SCAN-D4": -5.1, "ωB97M(2)": -5.9, "CCSD(T)": -6.0}, "spread_across_methods_in_powers_of_ten": 0.9, "in_ωB97M-V": {"set_by": "the saddle", "ΔH_kJ_per_mol": 101, "log10_of_the_prefactor_of_exp(−ΔH/RT)_per_s": 2.4}}}, "species": [{"species": "SiMe3Cl", "name": "chlorotrimethylsilane", "formula": "C3H9ClSi", "spin": "singlet", "starts_relaxed": {"by the learned potential": 16, "by DFT, until clearly higher": 1}, "in_PBE0-D3(BJ)": {"bonds_to_the_centre": [{"ligand": "Me", "count": 3, "distances_Å": {"Si–C": 1.862}, "bond_order": 0.89, "relaxed_force_constant_N_per_m": 295, "ligand's_intrinsic_charge_e": -0.28}, {"ligand": "Cl", "count": 1, "distances_Å": {"Si–Cl": 2.082}, "bond_order": 0.85, "relaxed_force_constant_N_per_m": 248, "ligand's_intrinsic_charge_e": -0.37}], "angles_degrees": {"C–Si–C": [112], "C–Si–Cl": [107]}, "centre's_charge_e": {"intrinsic": 1.21, "Bader": 2.86}, "dipole_moment_D": 2.26, "highest_filled_level_eV": -8.34, "orbital_gap_eV": 8.03, "zero_point_energy_kJ_per_mol": 295.1, "entropy_at_298_K_J_per_mol_K": 362, "strongest_harmonic_infrared_bands_[cm⁻¹,km/mol]": [[482, 52], [641, 30], [770, 38], [866, 319], [1277, 99]], "atoms_Å": "Si 0.000 0.000 0.000; C 1.773 -0.125 0.554; H 2.286 0.829 0.408; H 1.833 -0.386 1.612; H 2.305 -0.889 -0.016; C -0.949 1.240 1.014; H -0.528 2.240 0.884; H -1.997 1.269 0.712; H -0.908 0.988 2.075; C -0.125 0.365 -1.821; H -1.167 0.388 -2.143; H 0.324 1.336 -2.047; H 0.395 -0.395 -2.407; Cl -0.879 -1.860 0.319"}}, {"species": "H2O", "name": "water", "formula": "H2O", "smiles": "O", "spin": "singlet"}, {"species": "SiMe3(OH)", "name": "hydroxytrimethylsilane", "formula": "C3H10OSi", "spin": "singlet", "starts_relaxed": {"by the learned potential": 24, "by DFT, until clearly higher": 1}, "in_PBE0-D3(BJ)": {"bonds_to_the_centre": [{"ligand": "Me", "count": 3, "distances_Å": {"Si–C": 1.87}, "bond_order": 0.85, "relaxed_force_constant_N_per_m": 286, "ligand's_intrinsic_charge_e": -0.32}, {"ligand": "OH", "count": 1, "distances_Å": {"Si–O": 1.661}, "bond_order": 0.79, "relaxed_force_constant_N_per_m": 433, "ligand's_intrinsic_charge_e": -0.47}], "angles_degrees": {"C–Si–C": [109, 111], "C–Si–O": [105, 110]}, "centre's_charge_e": {"intrinsic": 1.41, "Bader": 2.97}, "dipole_moment_D": 1.3, "highest_filled_level_eV": -7.99, "orbital_gap_eV": 7.66, "zero_point_energy_kJ_per_mol": 326.9, "entropy_at_298_K_J_per_mol_K": 370, "strongest_harmonic_infrared_bands_[cm⁻¹,km/mol]": [[743, 62], [858, 114], [888, 249], [929, 90], [1275, 119]], "atoms_Å": "Si 0.000 0.000 0.000; C 1.639 -0.864 0.254; H 2.250 -0.335 0.989; H 1.491 -1.885 0.611; H 2.212 -0.913 -0.675; C -0.991 0.028 1.575; H -0.461 0.569 2.361; H -1.182 -0.986 1.931; H -1.954 0.517 1.418; C 0.304 1.733 -0.632; H -0.638 2.258 -0.802; H 0.889 2.314 0.086; H 0.858 1.723 -1.574; O -0.938 -0.849 -1.076; H -0.595 -0.974 -1.959"}}, {"species": "HCl", "name": "hydrogen chloride", "formula": "HCl", "smiles": "Cl", "spin": "singlet"}], "run_times": ["search over shapes, conformers and spins, with the learned potential OrbMol-v2, 4 runs (2 to 15 atoms): 9 to 23 s each on 4 vCPUs (AMD EPYC).", "PBE0-D3(BJ) relaxations and vibrations, in our DFT code, 4 runs (2 to 15 atoms): 4 to 35 s each on 4 vCPUs (AMD EPYC).", "single points in four functionals, with PBE0's charges and bond orders, in our DFT code, 4 runs (2 to 15 atoms): 8 to 58 s each on 4 vCPUs (AMD EPYC).", "CCSD(T) in a triple-zeta basis, and MP2 in a quadruple-zeta one, in our DFT code, 3 runs (14 to 17 atoms): 26 to 82 s each on 16 vCPUs (AMD EPYC).", "CCSD(T) in a triple-zeta basis, and MP2 in a quadruple-zeta one, in our DFT code, 2 runs (2 to 3 atoms): 3 s each on 4 vCPUs (AMD EPYC).", "search for the saddle point, with the learned potential OrbMol-v2 (17 atoms): 160 s on 4 vCPUs (AMD EPYC).", "PBE0-D3(BJ) saddle search and vibrations, in our DFT code (17 atoms): 35 s on 8 vCPUs (AMD EPYC).", "single points in four functionals, with PBE0's charges and bond orders, in our DFT code (17 atoms): 40 s on 8 vCPUs (AMD EPYC)."]}